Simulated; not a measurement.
{"formula": "MgAl2Se4", "space_group": "I-4", "property": "Pockels effect", "method": {"name": "r²SCAN perturbation theory for χ⁽²⁾, the Raman tensors and the Born charges, and r²SCAN+rVV10 finite displacements for the vibrations at Γ, in a clamped cell at 0 K and at low optical frequency", "program": "The DFT code, with our own scripts for combining those by Veithen, Gonze and Ghosez's formula", "known_error": "In our tests on ten bulk crystals with gaps over 1.5 eV in r²SCAN, a main entry was typically 16% from the measured one and 0.6 to 1.3 times it, but three or four times off against films of AlN and GaN, and other entries were rougher."}, "notes": ["r is in Voigt's notation, with x, y and z along a, b and c. Symmetry gives the entries that aren't listed, and all change sign in the inverted crystal.", "Each largest value is over all polarisations of the light and directions of the field. The field's sense, which isn't given, is the one that makes r positive, and its parts' signs follow that.", "A field E changes the refractive index n by −n³rE/2.", "The remaining notes are on the crystal's structure and ground state.", "The gap in r²SCAN+rVV10 is typically 20 to 30% too narrow, by our tests."], "values": {"largest_r_pm_per_V": 1.69, "largest_n3r_pm_per_V": 18.9, "largest_n3r_over_the_permittivity_along_the_field_pm_per_V": 2.56, "of_the_largest_r": {"light_polarised": "at θ = 52° from z and φ = −38° from x", "field": "at θ = 61° from z and φ = −44° from x", "electrons_part_pm_per_V": 1.75, "ions_part_pm_per_V": -0.06, "clamped_permittivity_along_the_field": 7.38, "vibrations_that_give_most": [{"frequency_cm-1": 85, "part_pm_per_V": 0.31, "kinetic_energy": "87% on Se"}, {"frequency_cm-1": 277, "part_pm_per_V": -0.16, "kinetic_energy": "80% on Mg and 20% on Se"}, {"frequency_cm-1": 339, "part_pm_per_V": -0.13, "kinetic_energy": "78% on Al and 21% on Se"}]}, "r_pm_per_V": {"r41": -1.51, "r63": -1.29, "r13": 0.32, "r51": 0.21}, "electrons_parts_pm_per_V": {"r41": -1.48, "r63": -1.52, "r13": 0.35, "r51": 0.34}, "ions_parts_pm_per_V": {"r41": -0.03, "r63": 0.23, "r13": -0.02, "r51": -0.13}, "refractive_indices_for_light_polarised": {"across c": 2.222, "along c": 2.255}}, "structure": {"cell": {"a": 5.733, "c": 10.701}, "sites": [["Mg", "2a", 0, 0, 0], ["Al", "2b", 0, 0, 0.5], ["Al", "2c", 0, 0.5, 0.25], ["Se", "8g", 0.2341, 0.2389, 0.6343]], "relaxed_in": "r²SCAN+rVV10", "starting_structure": "a calculated one from the Alexandria database"}, "ground_state": {"method": "r²SCAN+rVV10", "program": "dft", "energy_above_hull_meV_per_atom": 0, "magnetic_order": "none"}, "notes_on_the_results": {"notes": ["The electrons' response keeps r²SCAN's own gap, which is about 3.4 eV on its k-mesh, though a mesh can miss the band edges. The cell is clamped, as above its acoustic resonances, so the part that a piezoelectric strain adds is left out.", "The product n³r is largest for about the same light and field as r.", "The ratio of n³r to the clamped permittivity along the field is largest for about the same light and field as r."]}, "run_times": {"this_property": ["r²SCAN DFPT Raman tensors and χ⁽²⁾ with their ground state (7 atoms, 3×3×3 k-mesh, 6×6×6 k-mesh for the density and further k-points of its own for the field's response): 63 s on 16 vCPUs (AMD EPYC).", "r²SCAN+rVV10 finite-difference Γ-point phonons with their ground state (7 atoms, 4×4×4 k-mesh): 68 s on 16 vCPUs (Intel Xeon).", "r²SCAN DFPT permittivity and Born charges with their ground state (7 atoms, 4×4×4 k-mesh, further k-points of its own for the field's response): 45 s on 4 vCPUs (Intel Xeon).", "Together these used 38 vCPU-minutes."]}}